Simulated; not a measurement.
{"formula": "BaAu2In2", "space_group": "C2/m", "property": "optical response and colour of a metal", "method": {"name": "r²SCAN", "program": "dft", "known_error": "In our tests on 21 metals, its reflectance near 633 nm missed the measured one by 4 percentage points in the median, but by 19 to 28 in copper, TiN and AuAl₂, and in an earlier test by 38 in VN."}, "notes": ["The spectrum is that of independent particles, without local fields or spin–orbit coupling. The free electrons' damping isn't calculated, but taken as 0.1 eV. The transitions between bands are smeared by 0.1 eV, and their lifetimes, which would smooth peaks and dips, are left out.", "A reflectance is a flat surface's at normal incidence, and the colour is that of its mirror reflection in daylight. They and ε are means over polarisations. The film is free-standing and has that mean ε, and the sunlight is AM1.5G. The sphere is far smaller than the wavelength, and a value for a range is a mean over photon energy.", "r²SCAN puts the filled d bands of Au too high, so any transitions from them begin too low, in a true metal by some tenths of an eV.", "The lowest plasmon is taken as the first energy at which ε₁ rises through zero with an ε₂ under 2, or under 5 if that zero is sharp. The strongest peak of energy loss can lie far higher. Over 8 eV ε₁ often grazes zero, so the plasmon can be many eV wide, and another zero could have counted. Its energy hasn't been tested against measurement."], "values": {"unscreened_plasma_energy_of_free_electrons_eV": 4.8, "least_unscreened_plasma_energy_over_polarisations_eV": 4.46, "polarisation_of_plasmon_and_onset": "in the direction in which the crystal conducts best", "lowest_plasmon_eV": 9.71, "interband_onset_eV": null, "reflectance_percent": {"450 nm": 53, "550 nm": 56, "633 nm": 64, "650 nm": 66}, "permittivity_at_633_nm": {"ε1": -9.1, "ε2": 12}, "interband_ε2": {"0.5 eV": 44, "0.75 eV": 36, "1 eV": 38, "1.25 eV": 32, "1.5 eV": 23, "2 eV": 11, "3 eV": 7.6, "5 eV": 5.3}, "plasmonic_quality_−ε1/ε2_at_633_nm": 0.77, "colour_CIELAB": {"L*": 80, "a*": 2, "b*": 3, "C*": 4}, "sunlight_absorbed_by_an_opaque_piece_percent": 35, "daylight_through_a_10_nm_film_percent": 34, "width_of_hyperbolic_range_eV": 0.0, "absorption_of_a_small_sphere_in_water_um2_per_um3": {"400 to 700 nm": 25, "700 to 1350 nm": 4.8}, "mean_interband_ε2_from_800_to_2500_nm": 34}, "structure": {"cell": {"a": 7.283, "b": 7.088, "c": 6.217, "beta": 122.77}, "sites": [["Ba", "2a", 0, 0, 0], ["Au", "4h", 0, 0.2067, 0.5], ["In", "4i", 0.3924, 0, 0.7155]], "relaxed_in": "r²SCAN", "starting_structure": "a calculated one from the Alexandria database"}, "ground_state": {"method": "r²SCAN", "program": "dft", "energy_above_hull_meV_per_atom": 39, "magnetic_order": "none"}, "notes_on_the_results": {"notes": ["The free electrons' plasma energy is 4.80 eV (5.0 along a, 4.9 along b and 4.5 perpendicular to the ab plane). The plasmon is given for light polarised in the direction in which the crystal conducts best. With the transitions between bands, the lowest plasmon lies at 9.71 eV, where that polarisation's ε₁ rises through zero and ε₂, with the free electrons' part, is 1.1.", "Up to 8 eV, the mean ε₂ of the transitions between bands has a local peak of 6.8 at 4.6 eV. For light polarised in the direction in which the crystal conducts best, the ε₂ of the transitions between bands is already over 1 at 0.3 eV, the lowest energy that is looked at, so no onset is given. A clear window, in which it stays under 1 just above the plasmon, is looked for only where the plasmon lies under 5 eV.", "At 633 nm, depending on the polarisation, the reflectance runs from 62 to 68%, a contrast of 6 points.", "The absorption of a small sphere of it in water has no strong, clear peak between 0.5 and 5 eV, but rises to 94 μm² per μm³ by 5 eV. The sphere's plasmon needs ε₁ near −3.5 and a small ε₂.", "From 3.41 eV to 4.76 eV, ε₁ is negative for one polarisation and positive for another. But to count as hyperbolic it has to be larger in size than ε₂ in both, and no such range is 0.05 eV wide. Within that stretch it comes nearest at 4.00 eV, where ε is −2.3 + 5.9i along b and 1.7 + 5.9i at 44° from c.", "The remaining notes are on the crystal's structure and ground state.", "The crystal lies 39 meV per atom above another structure of this formula, a measured one (COD 4308151) in space group Pnma."]}, "run_times": {"this_property": ["r²SCAN single point with independent-particle optics (5 atoms, 420 k-points, 81 bands, k·p interpolation between the k-points): 2.5 min on 4 vCPUs (Intel Xeon)."]}}